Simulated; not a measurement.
{"formula": "C8H20Cl4N2Pb", "space_group": "P2_1/c", "property": "point defect", "of": {"defect": "Se on Cl's site", "site": ["Cl", "4e", 0.0433, 0.6917, 0.2179]}, "method": {"name": "r²SCAN+rVV10 supercell at one k-point, searched from several starting structures in PBEsol, corrected for its size, and set against HSE06's band edges", "program": "VASP 6.6.1, with our DFT code for the band edges and the permittivity, and pydefect 0.10.1 for the correction", "known_error": "Twenty-four acceptors' levels were 0.26 eV from measured ones on average, and mostly too deep; formation energies were 0.5 eV off for Schottky and Frenkel pairs, nearly all in halides, and a like calculation of neutral oxygen vacancies was 0.8 eV off."}, "notes": ["Only the nearest neighbours are listed, so longer bonds may be left out.", "The remaining notes are on the crystal's structure and ground state.", "Without spin–orbit coupling, the gap in r²SCAN+rVV10 of a halide of Tl or Pb is typically about 10% too narrow.", "With spin–orbit coupling a gap in r²SCAN+rVV10 is usually too narrow, so it needn't be nearer the real one than the gap without."], "caution": "Some of these results are doubtful; see the notes after them.", "structure": {"cell": {"a": 12.918, "b": 7.61, "c": 8.031, "beta": 107.19}, "sites": [["N", "4e", 0.1915, 0.0264, 0.5289], ["H", "4e", 0.1252, 0.5235, 0.059], ["H", "4e", 0.178, 0.0255, 0.3956], ["H", "4e", 0.2014, 0.157, 0.5683], ["H", "4e", 0.2682, 0.7165, 0.0946], ["H", "4e", 0.3298, 0.618, 0.4059], ["H", "4e", 0.3404, 0.1006, 0.8361], ["H", "4e", 0.3945, 0.1088, 0.5394], ["H", "4e", 0.4118, 0.6057, 0.9652], ["H", "4e", 0.481, 0.7075, 0.2789], ["H", "4e", 0.4739, 0.5117, 0.6758], ["Pb", "2a", 0, 0, 0], ["C", "4e", 0.2898, 0.5778, 0.1153], ["C", "4e", 0.3492, 0.5379, 0.307], ["C", "4e", 0.3933, 0.5314, 0.0687], ["C", "4e", 0.4562, 0.57, 0.2614], ["Cl", "4e", 0.0433, 0.6917, 0.2179], ["Cl", "4e", 0.2253, 0.0748, 0.1506]], "relaxed_in": "r²SCAN+rVV10", "starting_structure": "a measured one from the Crystallography Open Database"}, "values": {"stable_charges": null, "transition_levels": null, "formation_energy_with_fermi_level_at_valence_band_top_eV": null, "formation_energy_with_fermi_level_in_mid_gap_eV": null}, "ground_state": {"method": "r²SCAN+rVV10", "program": "our DFT code", "energy_above_hull_meV_per_atom": 116, "magnetic_order": "none"}, "notes_on_the_results": {"notes": ["By its imaginary polar vibration the perfect crystal would distort at 0 K, and these numbers are for the undistorted form.", "Charges from +3 to −1 were calculated, in a supercell of 140 atoms whose images lie 11.1 Å apart. There, at one mean-value k-point, away from Γ, VASP relaxed 17 defect structures with PBEsol, and then, with r²SCAN+rVV10, the best at each charge that the defect held. A relaxation stops, often at its first step in the second functional, once it is predicted to gain under 4 meV more in the first or 8 meV in the second, and that gain is counted. One that runs out of steps may have up to 50 meV left. The size correction (after Kumagai and Oba) uses a static permittivity taken as 4.4 to 8.5 by axis. In our DFT code's perturbation theory with r²SCAN a polar vibration is imaginary, at 24i cm⁻¹, so the crystal has no static permittivity of its own, and that vibration is taken as real and very soft. Of two sites it is on the one that is lowest at a charge of −1, by 0.28 eV in PBEsol. Its other charges were started only there, and on another site its levels may differ.", "The band edges are HSE06's, by our DFT code, 3.9 eV apart. Aligned by the mean electrostatic potential, HSE06's valence-band top lies 0.28 eV below r²SCAN+rVV10's, and its conduction-band bottom 0.18 eV above r²SCAN+rVV10's, whose gap is 3.44 eV with the supercell's settings. These values leave out spin–orbit coupling, which narrows the ground state's gap by 0.84 eV. Unless it is said below, a deep level stays put while those edges move, so its depth changes by that edge's shift.", "The defect's levels aren't settled, since at a charge of +3 the whole cell rearranged. Started from the same rearrangement, the perfect supercell gains nothing that matters in PBEsol, so the rearrangement is the defect's own, and reaches too far for this cell.", "The study goes on without counting those runs of the defect, so none of the numbers below is settled. That leaves no calculated state at a charge of +3, though one there may be stable. It may lie far lower, so any formation energy below may be far too high, and any charge beyond those that were calculated is a guess. As the Fermi level rises through the gap, the defect's charge goes from 0 to −1. (0/−1) lies 1.89 eV above the valence-band top and 2.00 eV below the conduction-band bottom: its hole traps itself on a single Se (one with 1 H neighbour). That comes from the closed shell's own orbital, counted from the band edge, which avoids the self-interaction that spreads such a carrier. This level moves with that edge, so HSE06's shift is no part of its depth. A missing state could only deepen the acceptor level.", "At a charge of −1, it has 2 H at 2.23 to 2.65 Å, where Cl had 1 H at 2.28 Å. At a charge of 0 the defect has the trapped hole. 83% of its orbital is on one Se. The Se's bond to H, of 2.23 Å, lengthens by 0.18 Å.", "Formation energy, not settled: 0.55 eV with the Fermi level in mid-gap (0.61 eV at the valence-band top and −1.39 eV at the conduction-band bottom), with chemical potentials, counted from the elements at 0 K, of 0.00 eV for Se and −1.53 eV for Cl, in equilibrium with elemental C, elemental Se, solid CH₄ from the Materials Project, solid PbCl₂ from the Materials Project and solid PbSe from the Materials Project. By these energies the crystal can't form from Cl₂, H₂ and N₂ at 1000 K and 1 bar (−1.20 eV for Cl, −0.71 eV for H and −1.03 eV for N), so, of the growths that its competing phases allow, the one that needs the least of those gases is taken, whether or not it is the best. Where the energy is below zero, the defect would form until it had moved the Fermi level. These energies put the crystal 116 meV per atom above its competing phases of other formulas, so it is taken as level with them, which narrows the chemical potentials' range or fixes them.", "At a charge of 0 the defect can capture an electron from the conduction-band bottom, which frees 2.00 eV. Its luminescence isn't settled, since its levels aren't, so these numbers are only for information. The atoms then move, by 4.3 amu^½ Å in mass-weighted distance, and give 0.83 eV to phonons, so the emission peaks at 1.18 eV. Of that relaxation, 0.36 eV is the correction for the cell's size, mostly for the ions' polarisation beyond it. The motion and its forces are only those within the cell. By the forces that set off that motion, the phonons' mean energy is 65 meV, and so the Huang–Rhys factor is 13. That makes the band 0.54 eV wide at half its height in the cold, and 0.59 eV at 300 K. The two states' parabolas cross 0.42 eV up, which is the classical barrier to capture without light. Any error in HSE06's gap passes into these energies.", "At a charge of +3 at least one starting structure didn't settle, or rearranged the whole cell, and is left out.", "These further numbers aren't settled. A state at a charge of +3 isn't counted, since the whole cell rearranged. If it is counted, then by r²SCAN+rVV10's own states, at +3, +2, +1, 0 and −1, without the trapped one, the uncounted state at a charge of +3 misses being stable by 2.42 eV. A carrier in a wide orbital is counted from its band edge there, and moves with it from r²SCAN to HSE06. The energy of so spread a hole depends on the cell. At its one k-point, the perfect crystal's highest filled level lies 0.29 eV below the valence-band top."]}, "run_times": {"this_property": ["Our DFT code, r²SCAN single point, 2 runs (70 atoms): 8 s (12 k-points) and 20 s (60 k-points) on 16 vCPUs (AMD EPYC).", "Our DFT code, r²SCAN single point with band energies, 2 runs (70 atoms, 12 k-points): 11 s (bands at 10 k-points) and 22 s (bands at 44 k-points) on 16 vCPUs (AMD EPYC).", "Our DFT code, HSE06 single point with band energies (70 atoms, 12 k-points, bands at 1 k-point): 2.5 min on 32 vCPUs (AMD EPYC).", "Our DFT code, r²SCAN single point with band energies (70 atoms, 24 k-points, bands at 4 k-points): 26 s on 16 vCPUs (Intel Xeon).", "Our DFT code, r²SCAN DFPT Γ-point phonons, permittivity and Born charges with their ground state (70 atoms, 12 k-points, further k-points of its own for the field's response): 2.1 min on 16 vCPUs (AMD EPYC).", "pydefect, finite-size charge corrections, 32 runs: 2 to 10 s each on 4 vCPUs, summing to 2.2 min.", "Its runs, timed or not, include those on the perfect crystal, and any on an element, but not those behind its hull of competing phases."]}}